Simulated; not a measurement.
{"what": "the Si 2p and O 1s XPS lines at a defect", "defect": "interstitial H", "place": "0.1 Å into the amorphous SiO₂ from interface 2, Si(111) under SiO₂", "stack": "SiO₂ on Si(111)", "series": ["XPS lines: interstitial H in a stack of SiO₂ on Si(111), by its depth at interface 2, Si(111) under SiO₂"], "model": "The clean cell has 273 atoms and is 11.5 × 13.3 Å in the plane. It repeats 18 Å of Si and 12 Å of amorphous SiO₂, with no vacuum. In the plane the Si has r²SCAN's lattice constant (a = 5.444 Å). The film is one small, fully bonded network of about 2.3 g/cm³, which stands in for the glass. The channel's atoms with one, two and three bonds to O number 10, 1 and 0 at interface 1, and 10, 0 and 0 at interface 2. The cell is one of 48 networks that were annealed by switching bonds under a model of springs, with six H atoms on chosen sorts of site. The learned potential PET-MAD relaxed the lowest, and r²SCAN chose among eight for a low energy, a clean gap, a small field in the channel and a usual density. The cell was aged until 47 anneals and pushes with PET-MAD proposed nothing that r²SCAN put 0.01 eV lower. r²SCAN then relaxed its atoms and its period. A real interface has many local structures, and this is only one.", "method": "XPS binding energies by ΔSCF in VASP 6.6.1, with plane waves to 420 eV and PAW potentials, in the screened hybrid HSE06, the meta-GGA r²SCAN and the GGA PBEsol, each self-consistent. A binding energy is the total energy with one core electron taken from one atom, less the ground state's, with the atoms held. The valence electrons relax about the hole. The hole is spherical and has no spin, and the other core electrons are frozen, so there are no multiplets, spin–orbit splittings, satellites or widths. The structures were relaxed beforehand in our DFT code's HSE06. The runs have the one k-point (¼, ¼, ¼). The electron leaves the cell, and the hole's periodic images are removed by this study's own solution of Komsa and Pasquarello's model, with the layers' calculated optical permittivities. That leaves a lone hole at its nearest interface, with the thick layer on each side going on for ever, and with any layer of under 8.5 Å between them as it is. No layer has free carriers. The defect has the lowest form that a search found near its site, from starts that were built by rule or proposed by learned potentials. It's named as it was built, and its bonds show what it became. Only a few of the added and near atoms have a hole. Most near ones were picked for a bond to an added atom or for the largest change of their potential in our DFT code, so they aren't typical. Each charge has the spin that a search for lower electronic states found in our DFT code, and keeps it with the hole. Of the charges that stayed at the defect, those given are up to three that HSE06 has lowest as the Fermi level crosses the gap of Si, with the one at its top, and the neutral one of a bare O vacancy. None under −4 was tried, and those over +4 only for some impurities and added protons. The defect's own images are removed by that model too, with static permittivities, and its cell is lined up with the clean stack at the far atoms. The PAW files are H, O and Si_GW. VASP's warning from BRMIX comes once, as a charged cell's run starts from neutral atoms' densities, and is harmless there. Where mixing didn't settle, a run went on by direct minimisation, and any error from FEXCP is that first try's.", "known_errors": "Against measurements, this study's HSE06 values (r²SCAN's at metals) were off on average by 0.32 eV (28.4%) in 55 shifts of atoms at interfaces or defects (with the right sign in 50 of the 51 of 0.3 eV or more), 0.33 eV (12.1%) in 16 shifts between layers (with the right sign in 16 of the 16 of 0.3 eV or more) and 0.42 eV (42% of a typical shift of 1 eV) in 38 lines counted from another element's or from a metal's Fermi level. Our marks are 25% with nine right signs in ten for each of the first two groups, and 0.5 eV for the third. By those, the first misses. Without GeO₂'s values, whose miss led us to change Ge's PAW file, the first group was 0.29 eV (26.6%) off, and the first misses. 49 more measured values have no calculated one. A measured peak's assignment to a bonding is itself often inferred, and some were measured on another shell, as Ga's and Ge's 3d. Of the shifts in the first two groups, Si's 36 were 0.20 eV (10.8%) off; O's 12 were 0.50 eV (32.1%) off. As a test of the frozen core, HSE06's shifts between gas molecules were set against all-electron ΔSCF in PySCF: Si 2p was, on average over 5 shifts, 0.26 eV (12%) too large; O 1s was, on average over 15 shifts, 0.02 eV (1%) off. In r²SCAN, a cell of twice the area moved six shifts in three clean stacks by up to 0.04 eV (4% of a shift of 1 eV), and a 4 × 4 mesh of k-points by up to 0.01. A shift between two layers includes this model's interface dipole. Its error can only be judged from the band offsets, which have the functional's own error too. In our DFT code's HSE06 its barrier for holes from Si into amorphous SiO₂, as a mean over its interfaces, is 0.90 eV (20%) under the median of 4 laboratories' measurements. Over this study's defects the size checks average 0.02, 0.03 and 0.07 eV at charges 0, ±1 and ±2 (about 9, 3 and 6% of the initial-state changes), though far-reaching forms have none. At ±3 and ±4, where few have one, the correction for the defect's images averages 0.4 eV (25%). No higher charge has one, so those are the least sure. ", "notes": ["No value is given where the hole pulls an empty level under the filled ones, and draws electrons into it, which sudden photoemission need not do. That is so in r²SCAN and PBEsol for Si24 in charge +1 and Si10 in charge +1.", "No value is given where the far atoms' levels don't move as a lone hole would move them, so that its images can't be removed. That is so in PBEsol for O226 in charge +1."], "conventions": "A shift is positive where the binding energy is higher, and counts from a layer's mean line in the clean stack: Si 2p from that of the Si and O 1s from that of the amorphous SiO₂. A mean line is that of the layer's regular inner atoms, with their mean initial state and the mean screening of up to three of them. A shift's initial-state part is that of the core's Kohn–Sham level in the ground state, and its final-state part is the rest, which comes from how the hole is screened. Each binding energy is calculated as a difference from the same line in a gas, and put on an absolute scale by the measured Si 2p at 107.3 eV in SiH₄ (as given in Ozaki, arXiv:1607.05544, 2016) and O 1s at 539.9 eV in H₂O (as given in Huang, J. Chem. Theory Comput., 20, 7990, 2024). A shift uses no measured value. The valence edge of Si is its bulk's, at the layer's middle in the clean stack, in each functional's own bands, and a crystal's includes spin–orbit coupling. Its distance from this cell's last filled level is our DFT code's, with r²SCAN's for PBEsol. A measurement from the Fermi level is higher by that level's height over the edge. An IAO charge is an atom's charge in our DFT code's intrinsic atomic orbitals, in HSE06, without the hole. Atoms keep their numbers in the clean stack. A depth counts from the plane that divides two layers, which an interface's own atoms can lie on either side of. Both interfaces are Si(111) under SiO₂. Added atoms follow the last. A change is an atom's binding energy with the defect, less its own in the clean stack. Places in Å count from the defect's centre, with z across the layers. A size check is what a cell of twice the area, relaxed again, would add to a line's initial-state part, going by the potential at that atom in our DFT code's HSE06. The values don't include it.", "mean_lines_of_the_clean_stack": [{"line": "Si 2p", "layer": "Si", "inner_atoms": 96, "of_which_a_hole_counts_in_the_mean": 1, "shift_eV": "the zero", "Si 2p binding energy from the valence edge of Si, eV": {"HSE06": 99.15, "r²SCAN": 99.3, "PBEsol": 99.62}, "standard_deviation_of_their_initial_state_shifts_in_PBEsol_eV": 0.06, "slope_of_the_layer's_initial_state_shifts_along_z_in_PBEsol_eV_per_nm": 0.0, "part of the line that is screening by the other layers, in the continuum model, eV": 0.03}, {"line": "Si 2p", "layer": "amorphous SiO₂", "inner_atoms": 20, "of_which_a_hole_counts_in_the_mean": 3, "shift_eV": {"HSE06": 3.85, "r²SCAN": 3.96, "PBEsol": 3.58}, "Si 2p binding energy from the valence edge of Si, eV": {"HSE06": 103.0, "r²SCAN": 103.26, "PBEsol": 103.21}, "standard_deviation_of_their_initial_state_shifts_in_PBEsol_eV": 0.15, "slope_of_the_layer's_initial_state_shifts_along_z_in_PBEsol_eV_per_nm": 0.16, "part of the line that is screening by the other layers, in the continuum model, eV": -0.21}, {"line": "O 1s", "layer": "amorphous SiO₂", "inner_atoms": 45, "of_which_a_hole_counts_in_the_mean": 3, "shift_eV": "the zero", "O 1s binding energy from the valence edge of Si, eV": {"HSE06": 532.16, "r²SCAN": 532.48, "PBEsol": 532.66}, "standard_deviation_of_their_initial_state_shifts_in_PBEsol_eV": 0.13, "slope_of_the_layer's_initial_state_shifts_along_z_in_PBEsol_eV_per_nm": 0.16, "part of the line that is screening by the other layers, in the continuum model, eV": -0.2}], "the_same_atoms_in_the_clean_stack": [{"atom": "Si24", "place": "1.4 Å into the Si from interface 2", "bonds_angstrom": {"Si7": 2.368, "Si12": 2.375, "Si10": 2.396, "Si36": 2.4}, "iao_charge": -0.15, "Si 2p shift, eV": {"HSE06": -0.05, "r²SCAN": -0.07, "PBEsol": -0.07}, "parts_of_PBEsol's_shift_eV": {"initial_state": -0.16, "final_state": 0.09}}, {"atom": "Si10", "place": "0.7 Å into the Si from interface 2", "bonds_angstrom": {"O226": 1.652, "Si22": 2.337, "Si17": 2.349, "Si24": 2.396}, "iao_charge": 0.59, "Si 2p shift, eV": {"HSE06": 0.97, "r²SCAN": 0.98, "PBEsol": 0.86}, "parts_of_PBEsol's_shift_eV": {"initial_state": 0.52, "final_state": 0.34}}, {"atom": "O226", "place": "0.9 Å into the amorphous SiO₂ from interface 2", "bonds_angstrom": {"Si185": 1.605, "Si10": 1.652}, "bond_angles_degrees": [151], "iao_charge": -0.9, "O 1s shift, eV": {"HSE06": -0.9, "r²SCAN": -0.91, "PBEsol": -0.91}, "parts_of_PBEsol's_shift_eV": {"initial_state": 0.13, "final_state": -1.04}}], "with_the_defect": [{"charge": "+1", "net_spin_moment_mu_B": 0, "Fermi levels at which our DFT code's HSE06 has it lowest of the charges that stayed at the defect, in eV over the valence edge of Si where that layer comes nearest, in a gap of 1.13 eV": [0.0, 0.9], "place": "0.7 Å into the Si from interface 2", "new_bonds_angstrom": {"Si10–H274": 1.65, "Si24–H274": 1.61}, "broken_bonds_angstrom": {"Si10–Si24": 3.18}, "atoms_with_a_hole": [{"atom": "Si24", "which": "bonded to the added H", "place": "1.5 Å into the Si from interface 2", "bonds_angstrom": {"H274": 1.61, "Si7": 2.352, "Si12": 2.355, "Si36": 2.371}, "iao_charge": 0.1, "Si 2p shift, eV": {"HSE06": 1.12}, "change_eV": {"HSE06": 1.18}, "size_check_eV": -0.01}, {"atom": "Si10", "which": "bonded to the added H", "place": "0.6 Å into the Si from interface 2", "bonds_angstrom": {"O226": 1.616, "H274": 1.649, "Si22": 2.306, "Si17": 2.32}, "iao_charge": 0.8, "Si 2p shift, eV": {"HSE06": 2.14}, "change_eV": {"HSE06": 1.17}, "size_check_eV": 0.01}, {"atom": "O226", "which": "2.5 Å from the defect's centre", "place": "1.0 Å into the amorphous SiO₂ from interface 2", "bonds_angstrom": {"Si10": 1.616, "Si185": 1.624}, "bond_angles_degrees": [148], "iao_charge": -0.89, "O 1s shift, eV": {"HSE06": -0.08, "r²SCAN": -0.14}, "change_eV": {"HSE06": 0.82, "r²SCAN": 0.77}, "size_check_eV": 0.01}], "near_atoms_angstrom": {"H274": [0.0, 0.0, 0.0], "Si24": [1.23, -0.7, 0.77], "Si10": [-1.4, 0.86, -0.11], "O226": [-1.56, 1.09, -1.7], "Si12": [3.02, 0.6, -0.04], "Si7": [0.99, -2.95, 0.14], "Si17": [-2.97, -0.59, 0.82], "Si22": [-0.98, 2.93, 0.82], "Si36": [0.97, -0.54, 3.12], "O237": [1.66, -1.2, -2.84], "Si185": [-1.5, 0.45, -3.19], "O262": [3.09, 0.67, -1.68], "O219": [-1.58, -1.14, -3.02], "O260": [0.89, -3.24, -1.46], "O263": [-0.11, 0.85, -3.85], "Si8": [0.97, 3.86, -0.08], "Si11": [-2.9, -2.79, -0.01]}, "PBEsol's initial-state changes of the near atoms' lines, with no hole, eV": {"Si24 2p": 1.02, "Si10 2p": 0.96, "O226 1s": 0.75, "Si12 2p": 0.43, "Si7 2p": 0.43, "Si17 2p": 0.52, "Si22 2p": 0.49, "Si36 2p": 0.39, "O237 1s": 0.37, "Si185 2p": 0.47, "O262 1s": 0.42, "O219 1s": 0.43, "O260 1s": 0.42, "O263 1s": 0.46, "Si8 2p": 0.4, "Si11 2p": 0.41}}, {"charge": "−1", "net_spin_moment_mu_B": 0, "Fermi levels at which our DFT code's HSE06 has it lowest of the charges that stayed at the defect, in eV over the valence edge of Si where that layer comes nearest, in a gap of 1.13 eV": [0.9, 1.13], "place": "0.5 Å into the amorphous SiO₂ from interface 2", "new_bonds_angstrom": {"Si10–H274": 1.53}, "atoms_with_a_hole": [{"atom": "Si24", "which": "2.6 Å from the defect's centre", "place": "1.5 Å into the Si from interface 2", "bonds_angstrom": {"Si7": 2.357, "Si36": 2.358, "Si12": 2.375, "Si10": 2.426}, "iao_charge": -0.17, "Si 2p shift, eV": {"HSE06": -0.99, "r²SCAN": -0.97, "PBEsol": -0.88}, "parts_of_PBEsol's_shift_eV": {"initial_state": -0.92, "final_state": 0.04}, "change_eV": {"HSE06": -0.94, "r²SCAN": -0.9, "PBEsol": -0.81}, "parts_of_PBEsol's_change_eV": {"initial_state": -0.76, "final_state": -0.05}, "size_check_eV": 0.02}, {"atom": "Si10", "which": "bonded to the added H", "place": "0.4 Å into the Si from interface 2", "bonds_angstrom": {"H274": 1.527, "O226": 1.716, "Si22": 2.332, "Si24": 2.426, "Si17": 2.504}, "iao_charge": 0.53, "Si 2p shift, eV": {"HSE06": 0.02, "r²SCAN": 0.04, "PBEsol": -0.02}, "parts_of_PBEsol's_shift_eV": {"initial_state": -0.36, "final_state": 0.34}, "change_eV": {"HSE06": -0.95, "r²SCAN": -0.93, "PBEsol": -0.88}, "parts_of_PBEsol's_change_eV": {"initial_state": -0.88, "final_state": 0.0}, "size_check_eV": 0.02}, {"atom": "O226", "which": "2.3 Å from the defect's centre", "place": "1.0 Å into the amorphous SiO₂ from interface 2", "bonds_angstrom": {"Si185": 1.596, "Si10": 1.716}, "bond_angles_degrees": [129], "iao_charge": -0.93, "O 1s shift, eV": {"HSE06": -2.12, "r²SCAN": -2.1, "PBEsol": -1.99}, "parts_of_PBEsol's_shift_eV": {"initial_state": -0.78, "final_state": -1.21}, "change_eV": {"HSE06": -1.22, "r²SCAN": -1.19, "PBEsol": -1.08}, "parts_of_PBEsol's_change_eV": {"initial_state": -0.91, "final_state": -0.17}, "size_check_eV": 0.0}], "near_atoms_angstrom": {"H274": [0.0, 0.0, 0.0], "Si10": [-1.19, -0.37, 0.89], "O226": [-2.23, -0.27, -0.47], "Si24": [0.56, -1.66, 1.97], "O263": [-0.6, -0.19, -2.62], "O198": [0.62, 2.62, -0.46], "O262": [2.71, -0.55, -0.41], "Si185": [-1.97, -0.72, -1.98], "Si22": [-1.31, 1.68, 1.98], "Si12": [2.56, -0.61, 1.24], "Si8": [0.62, 2.75, 1.18], "O237": [1.22, -2.34, -1.67], "Si177": [2.46, -1.31, -1.8], "Si180": [0.65, 0.43, -3.41], "O206": [2.04, -0.25, -2.95], "Si23": [2.53, 1.63, 1.98], "O219": [-1.93, -2.34, -2.03]}, "PBEsol's initial-state changes of the near atoms' lines, with no hole, eV": {"Si10 2p": -0.88, "O226 1s": -0.91, "Si24 2p": -0.76, "O263 1s": -0.32, "O198 1s": -0.39, "O262 1s": -0.42, "Si185 2p": -0.59, "Si22 2p": -0.48, "Si12 2p": -0.47, "Si8 2p": -0.42, "O237 1s": -0.37, "Si177 2p": -0.37, "Si180 2p": -0.32, "O206 1s": -0.33, "Si23 2p": -0.34, "O219 1s": -0.47}}], "agreement_of_the_functionals_on_the_changes": {"margin": 0.1, "all methods": {"on_each_atom's_sign": {"agree": 4, "disagree": 0}, "on_each_pair's_order": {"agree": 5, "disagree": 0, "too_close_to_tell": 1}}, "r²SCAN against HSE06": {"on_each_atom's_sign": {"agree": 4, "disagree": 0}, "on_each_pair's_order": {"agree": 5, "disagree": 0, "too_close_to_tell": 1}, "mean_difference": 0.01, "mean_absolute_difference_as_percent_of_the_mean_size": 3.6, "mean_absolute_difference_in_changes_between_atoms_as_percent_of_their_mean_size": 4.6}, "PBEsol against HSE06": {"on_each_atom's_sign": {"agree": 3, "disagree": 0}, "on_each_pair's_order": {"agree": 2, "disagree": 0, "too_close_to_tell": 1}, "mean_difference": 0.113, "mean_absolute_difference_as_percent_of_the_mean_size": 10.9, "mean_absolute_difference_in_changes_between_atoms_as_percent_of_their_mean_size": 25.0}}, "median minutes for one hole on 32 CPUs, with each functional starting from the last one's orbitals": {"PBEsol": 5.6, "r²SCAN": 5.9, "HSE06": 24.0}, "run_times": ["single points of the ground state in VASP, in PBEsol, then r²SCAN, then HSE06, 3 runs (273 to 274 atoms): 2,831 to 4,183 s each on 32 vCPUs (AMD EPYC).", "single points with a core hole in VASP, in PBEsol, then r²SCAN, then HSE06, 16 runs (273 to 274 atoms): 1,346 to 3,579 s each on 32 vCPUs (AMD EPYC, Intel Xeon)."]}